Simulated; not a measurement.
{"formula": "Ag4TeO5", "space_group": "I4/m", "property": "lattice thermal conductivity", "of": {"temperature_K": 300}, "method": {"name": "the phonons' Boltzmann equation by relaxation times, with three-phonon and isotope scattering, and wave-like tunnelling between branches, on forces from r²SCAN", "program": "The DFT code and phono3py 4.13, with our own scripts for the force constants", "known_error": "In our tests near 300 K, some in PBEsol, crystals that were too anharmonic for this method or had imaginary modes came out at 0.3 to 4 times the measured value."}, "notes": ["The crystal is taken as perfectly ordered, and any mixing of its elements on one kind of site, as in a solid solution, would usually lower the conductivity, and greatly if their masses differ widely.", "An element's sites are numbered in the order in which the structure lists them.", "Wavevectors q are in the reciprocal axes of the conventional cell.", "The values leave out spin–orbit coupling.", "The remaining notes are on the crystal's structure and ground state.", "r²SCAN puts Cu's and Ag's filled d levels too high, so such a compound's gap is typically 0.8 to 1.5 eV too narrow, and can close."], "caution": "Some of these results are doubtful; see the notes after them.", "structure": {"cell": {"a": 8.395, "c": 3.901}, "sites": [["Ag", "8h", 0.142, 0.3822, 0], ["Te", "2a", 0, 0, 0], ["O", "2b", 0, 0, 0.5], ["O", "8h", 0.0848, 0.7866, 0]], "relaxed_in": "r²SCAN", "starting_structure": "a calculated one from the Alexandria database"}, "values": {"conductivity_W_per_m_K": null}, "ground_state": {"method": "r²SCAN", "program": "dft", "energy_above_hull_meV_per_atom": 18, "magnetic_order": "none"}, "notes_on_the_results": {"notes": ["The conductivity isn't settled, since the fitted force constants give imaginary phonons, among them one of 14i cm⁻¹ at q = (4/7, 3/7, 5/13) (in the Brillouin zone of I4/m), with 67% of its kinetic energy on Ag and 28% on O (16% on O1 and 11% on O2), so the crystal may be unstable at 0 K in this method, though the error from the fit or the k-points can be as large in a soft mode.", "With the imaginary modes simply left out, phono3py gives 1.2 W/(m K) at 300 K, as a mean over directions, with principal values from 0.77 to 2.1. That is by relaxation times and tunnelling, and without four-phonon scattering. It may be far off, and counts as no value. In our test in DFT, five real crystals with modes of up to 110i cm⁻¹ came out at 0.3 to 1.9 times their measured conductivities.", "A separate calculation of its harmonic spectrum, by frozen waves, found no imaginary mode at its own wavevectors.", "The remaining notes are on the crystal's structure and ground state.", "Another structure of this formula, one from the Materials Project in space group C2/c, lies 8 meV per atom below the crystal."]}, "run_times": {"this_property": ["Drawing of randomly displaced supercells: 1 s on 4 vCPUs (Intel Xeon).", "r²SCAN single point, 132 runs: from 11 s (30 atoms, 3×3×3 k-mesh) to 74 s (50 atoms, 72 k-points) on 16 vCPUs (AMD EPYC), summing to 61 min.", "phono3py, harmonic phonons, after a fit of force constants to given forces (10 atoms, 1,274 q-points): 45 s on 16 vCPUs (AMD EPYC).", "phono3py, phonon Boltzmann transport by relaxation times with three-phonon scattering, after a fit of force constants to given forces (10 atoms, 1,274 q-points): 4.5 min on 16 vCPUs (AMD EPYC).", "Together these used 18 vCPU-hours."]}}